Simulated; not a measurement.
{"formula": "SrCaMnTiO6", "space_group": "Pma2", "property": "Bader charges", "method": {"name": "r²SCAN+U (U = 1.7 eV on Mn and 1.4 eV on Ti), with Bader's analysis of the density", "program": "our DFT code", "known_error": "In our tests on over 100 crystals, our DFT code's and VASP's mean charges of an element differed by 0.01 e in the median, and by about 0.3 e at most, in perchlorates, where our DFT code's match a calculation with all the electrons."}, "notes": ["Sites are numbered by element in the order of the structure's list, and are given only where an element's atoms differ by 0.05 e or more.", "A Bader charge is not an oxidation state: in a salt it's usually smaller, and in an alloy it also counts how the atoms share the space.", "Our own script averages the atoms' charges, and gives any maximum of the density on a bond between two like atoms of a non-metal or metalloid to those atoms.", "The remaining notes are on the crystal's structure and ground state.", "In our tests on oxides, the gap in r²SCAN with a U missed measured ones by 0.5 eV on average, and was about as often too wide as too narrow.", "r²SCAN+U can choose the wrong magnetic order, or give one to a crystal that really has none."], "caution": "The crystal's structure or ground state is in some doubt; see the notes after the results.", "structure": {"cell": {"a": 5.401, "b": 5.431, "c": 7.605}, "sites": [["Sr", "2c", 0.25, 0.2466, 0], ["Ca", "2c", 0.25, 0.2539, 0.488], ["Mn", "2c", 0.25, 0.7519, 0.2488], ["Ti", "2c", 0.25, 0.7517, 0.7399], ["O", "2a", 0, 0, 0.2218], ["O", "2a", 0, 0, 0.7679], ["O", "2b", 0, 0.5, 0.2851], ["O", "2b", 0, 0.5, 0.7106], ["O", "2c", 0.25, 0.704, 0.0021], ["O", "2c", 0.25, 0.8141, 0.4901]], "relaxed_in": "r²SCAN+U (U = 1.7 eV on Mn and 1.4 eV on Ti)", "starting_structure": "a calculated one from the Materials Project"}, "values": {"mean_charges_e": {"Sr": 1.61, "Ca": 1.62, "Mn": 2.02, "Ti": 2.38, "O": -1.27}, "charges_of_unlike_sites_e": {"O1": -1.22, "O2": -1.32, "O3": -1.23, "O4": -1.33, "O5": -1.28, "O6": -1.25}, "mean_basin_volumes_Å3": {"Sr": 14.8, "Ca": 11.5, "Mn": 6.6, "Ti": 6.5, "O": 12.0}}, "ground_state": {"method": "r²SCAN+U", "program": "our DFT code", "energy_above_hull_meV_per_atom": 30, "magnetic_order": "antiferromagnetic"}, "notes_on_the_results": {"notes": ["The remaining notes are on the crystal's structure and ground state.", "Another structure of this formula, one from the Materials Project in space group P2_1, lies 19 meV per atom below the crystal."]}, "run_times": {"this_property": ["Our DFT code, r²SCAN+U single point with Bader charges (40 atoms, 100 k-points, spin-polarised): 1.9 min on 16 vCPUs (AMD EPYC)."]}}